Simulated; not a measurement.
{"formula": "CePu4Co3", "space_group": "P4/mbm", "property": "orbital make-up of the electronic states", "method": {"name": "r²SCAN, with Löwdin's projections of the states", "program": "our DFT code", "known_error": "In our tests on 61 crystals, our DFT code and VASP agreed within 0.05 eV on a centre and 1 point on a share nine times in ten, but another choice of orbitals often changes a share by 10 to 60% of itself, and typically moves a centre by 0.1 eV, or by 0.3 for an early metal's d and 0.7 for a metal's p."}, "notes": ["Our DFT code projects the states on free atoms' orbitals, made orthogonal by Löwdin's method, and our own script averages over energy, so counts and shares are approximate.", "A shell's centre is the mean energy of the middle 80% of its filled states, over all its element's atoms, and its marks are the means around their 10% and 90% points. Its count includes its share of the bonds, so a formally empty shell has one too.", "Energies are from the Fermi level, and states are counted down to −12 eV, or −17 for Ce 5d and Pu 6d. A shell may have gaps between its marks, so its centre is a mean and needn't be a level. Weight in a distant band can pull a mark far out, and the centre too.", "In reality the 5f states of Pu are much changed by spin–orbit coupling and by correlation, which are left out, so their figures are only a rough guide.", "Densities of states are of both spins, and are converged to about 5%, except beside narrow peaks and in dips. Those at the Fermi level are averaged over about 0.1 eV, so beside a steep edge they take in its tail.", "The rest of the states lies in shells that aren't named, such as most elements' outer s, or in no orbital, as between the atoms. Most metals' empty p shells aren't projected on, so their neighbours' counts and shares take in part of that weight.", "The d shells of Ce and Pu are wide enough to take in part of the neighbours' states, so their weight in the filled states and at the Fermi level can be too high.", "These states are calculated without spin–orbit coupling, which would split Ce 4f.", "The remaining notes are on the crystal's structure and ground state.", "r²SCAN leaves the 4f electron of trivalent Ce at the Fermi level, which can make an insulator a metal. A partly filled 4f shell has several states in r²SCAN, and a calculation can end in one that is up to 0.1 eV per atom above the lowest. r²SCAN puts the magnetic metals Cr, Fe and Co too low in energy beside many of their compounds, so one that has been made can seem unstable, most of all where that element is among its competing phases.", "A partly filled 5f shell has several states in r²SCAN, and a calculation can end in one that is up to 0.1 eV per atom above the lowest, with another gap and another ranking of the magnetic orders. In our tests, r²SCAN's volumes for metals with moments on plutonium ran from 6% too small to 10% too large. An order of the 5f electrons can distort a crystal far more here than it really does: in our tests it strained a cubic one by 3.5%.", "The ground state's moments on plutonium are the spins alone, without the orbital moments that spin–orbit coupling brings. The real moments on plutonium, and their order, may be quite different, and in many such metals they vanish.", "DFT can miss strong correlation in the 5f bands of plutonium, so the real states at the Fermi level may be quite different.", "r²SCAN can give a metal moments that are too large, or that the real one lacks, and can choose the wrong order."], "caution": "The crystal's structure or ground state is in some doubt; see the notes after the results.", "values": {"filled_shells": {"Ce 5d": {"electrons_per_atom": 2.6, "centre_eV": -2.25, "lower_mark_eV": -3.6, "upper_mark_eV": -0.6}, "Ce 4f": {"electrons_per_atom": 1.1, "centre_eV": -1.31, "lower_mark_eV": -2.6, "upper_mark_eV": -0.2}, "Pu 6d": {"electrons_per_atom": 2.4, "centre_eV": -2.12, "lower_mark_eV": -3.6, "upper_mark_eV": -0.5}, "Pu 5f": {"electrons_per_atom": 5.3, "centre_eV": -1.19, "lower_mark_eV": -2.1, "upper_mark_eV": -0.4}, "Co 3d": {"electrons_per_atom": 7.8, "centre_eV": -1.99, "lower_mark_eV": -2.9, "upper_mark_eV": -0.9}}, "states_at_the_fermi_level_per_eV_per_atom": 1.11, "mean_states_per_eV_per_atom_in_ranges_from_the_fermi_level": {"−1.5 to 0 eV": 2.2, "−0.3 to 0 eV": 1.17, "0 to 0.3 eV": 1.59, "0 to 1.5 eV": 2.37}, "shares_at_the_fermi_level_percent": {"Pu 5f": 49, "Pu 6d": 18, "Co 3d": 17, "Ce 4f": 7, "Ce 5d": 4, "the rest": 6}, "states_at_the_fermi_level_per_eV_per_atom_of_its_element": {"Ce 5d": 0.34, "Ce 4f": 0.59, "Pu 6d": 0.4, "Pu 5f": 1.07, "Co 3d": 0.49}}, "structure": {"cell": {"a": 10.481, "c": 5.897}, "sites": [["Ce", "4f", 0, 0.5, 0.2461], ["Pu", "8i", 0.0666, 0.2212, 0], ["Pu", "8j", 0.1058, 0.7992, 0.5], ["Co", "4e", 0, 0, 0.2559], ["Co", "4g", 0.178, 0.678, 0], ["Co", "4h", 0.3706, 0.8706, 0.5]], "relaxed_in": "r²SCAN", "starting_structure": "a measured one from the Crystallography Open Database"}, "ground_state": {"method": "r²SCAN", "program": "our DFT code", "energy_above_hull_meV_per_atom": 92, "magnetic_order": "ferrimagnetic", "kind_of_order_is_decided_in_this_method": false}, "notes_on_the_results": {"notes": ["Within 1.5 eV of the Fermi level the density of states, per eV and atom and averaged over about 0.1 eV, is highest (3.28) at +0.50 eV. It stays above half of that from +0.18 to +1.43 eV. Within 1.5 eV of the Fermi level it is lowest (1.06) at −0.10 eV.", "The remaining notes are on the crystal's structure and ground state.", "The crystal's relaxation began in space group I4/mcm with 16 atoms in the primitive cell, and didn't keep that symmetry.", "The magnetic order is undecided, since the lowest states are too close to rank with confidence.", "Against the structure on which the magnetic orders were first compared, the lowest one's relaxation strains the crystal by up to 2.0% and shifts atoms by up to 0.40 Å."]}, "run_times": {"this_property": ["Our DFT code, r²SCAN single point with density of states (32 atoms, 96 k-points, 539-point k-mesh for the density of states, spin-polarised): 12 min on 16 vCPUs (AMD EPYC)."]}}